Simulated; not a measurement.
{"formula": "CdTe", "space_group": "F-43m", "property": "a dopant's or impurity's charge states, levels and formation energy", "of": {"defect": "Sb on Te's site"}, "series": ["Guests on Te's site in CdTe (F-43m)", "Sb on Te's site in different crystals"], "results": {"r²SCAN+rVV10": {"method": {"name": "r²SCAN+rVV10 supercell at one k-point, searched from several starting structures in PBEsol, corrected for its size, and set against HSE06's band edges, with the energies of the states that are stable or nearly so from a larger supercell of 128 atoms at four k-points", "program": "VASP 6.6.1 for the supercells and the alignment of the band edges, and our DFT code for the host's permittivities, gap in HSE06 and competing phases, with our own scripts for the search, the relaxations and the size correction", "known_error": "As it's run here, 23 levels of single acceptors were 0.20 eV from measured ones on average, or 48% of their mean depth, and mostly too deep. It gave no value for 1 more, which may be the harder ones. The tests of the method as it's run here weren't blind: the calculation, and our rules for which values count, were refined after results on those cases had been seen, though nothing was fitted to them. With earlier builds and no larger supercell, a blind test missed our pass mark on 15 acceptors, whose depths were 0.20 eV from measured ones on average (75% of the mean depth), and mostly too large. Localised holes have come out as much as 0.8 eV too deep, which for Zn in Ga₂O₃ was 108% of the measured depth. Formation energies were checked only for 8 interstitial 3d metals in Si, and were 0.43 eV (16%) from measured ones on average, and mostly too low.", "formation_energies": "They are VASP's, all raised by 0.02 eV, which is our DFT code's difference from it on single points at a charge of −1, each with its own elements. That is because VASP's PAW files here are lighter."}, "values": {"host_band_gap_in_HSE06_eV": 1.57, "stable_charges": [0, -1], "further_charges_may_be_stable": true, "transition_levels": [{"charges": "0/-1", "rests_on": "the carrier's orbital in the distorted cell without it, which avoids self-interaction", "above_valence_band_eV": 0.53, "below_conduction_band_eV": 1.04, "kind": "hole localised at the defect"}], "formation_energy_with_fermi_level_at_valence_band_top_eV": {"+1": 1.1, "0": 0.95, "-1": 1.48}, "formation_energy_with_fermi_level_in_mid_gap_eV": 0.69, "growth_for_these_energies": {"favours_the_defect": "most", "chemical_potentials_from_elements_at_0_K_eV": {"Sb": 0.0, "Te": -0.87}, "in_equilibrium_with": ["solid CdSb from the Materials Project"]}, "unpaired_electrons": {"0": 1, "-1": 0}}, "bader_charges": {"method": "Bader's partition of r²SCAN+rVV10's density in our DFT code, on VASP's structures and spins, in units of e. They are usually much smaller than formal charges.", "by_the_cell's_charge": {"−1": {"guest": -0.49, "atom_that_it_replaces": -0.61, "nearest_neighbours": [{"element": "Cd", "count": 4, "mean_charge": 0.5, "in_the_perfect_crystal": 0.61}]}}}, "second_code": {"method": "Our DFT code repeated the stable states in r²SCAN+rVV10 as single points on VASP's structures and spins, with its own PAW files and its own energies of the elements. It then searched each for a lower electronic state, with the spin free and the atoms held. The structures, the band edges, any change in a larger supercell and any hydrogen-like estimate are taken from the first calculation, so those aren't checked. For a localised carrier only the closed shell at its structure was repeated, since its energy is taken from that.", "levels_above_valence_band": {"(0/−1)": {"VASP_eV": 0.53, "dft_eV": 0.53, "difference_as_percent_of_the_gap": -0.2}}, "formation_energy_from_the_elements_in_mid_gap": {"VASP_eV": 1.54, "dft_eV": 1.56, "difference_as_percent": 1.4}, "search_by_charge": {"−1": "It found no state more than 0.05 eV lower."}}}, "HSE06": {"method": {"name": "HSE06 supercell at one k-point, with the atoms relaxed from where r²SCAN+rVV10 left them after a search in PBEsol, and corrected for its size, with r²SCAN+rVV10's changes of energy in a larger supercell of 128 atoms at four k-points", "program": "Our DFT code, after the semilocal runs in VASP 6.6.1, with our own scripts for the search, the relaxations and the size correction", "known_error": "As it's run here, 22 levels of single acceptors were 0.12 eV from measured ones on average, or 29% of their mean depth. It gave no value for 2 more, which may be the harder ones. The tests of the method as it's run here weren't blind: the calculation, and our rules for which values count, were refined after results on those cases had been seen, though nothing was fitted to them. It usually binds a localised hole less deeply than the study in r²SCAN does."}, "values": {"host_band_gap_eV": 1.57, "stable_charges": [0, -1], "further_charges_may_be_stable": true, "transition_levels": [{"charges": "0/-1", "above_valence_band_eV": 0.42, "below_conduction_band_eV": 1.16}], "capture_of_a_carrier": {"charge_before": 0, "captures": "electron", "zero_phonon_line_eV": 1.16, "relaxation_energy_eV": 0.26, "mean_phonon_energy_meV": 16, "huang_rhys_factor": 16.0, "classical_barrier_to_nonradiative_capture_eV": 0.79, "emission_peak_if_radiative_eV": 0.9, "emission_width_at_300_K_eV": 0.28}}}, "DD-RSH-CAM": {"method": {"name": "DD-RSH-CAM supercell at one k-point, with the atoms relaxed from where r²SCAN+rVV10 left them after a search in PBEsol, and corrected for its size, with r²SCAN+rVV10's changes of energy in a larger supercell of 128 atoms at four k-points", "program": "Our DFT code, after the semilocal runs in VASP 6.6.1, with our own scripts for the search, the relaxations and the size correction", "known_error": "As it's run here, 20 levels of single acceptors were 0.53 eV from measured ones on average, or 122% of their mean depth, and mostly too deep. We count that as a miss. It gave no value for 4 more, which may be the harder ones. The tests of the method as it's run here weren't blind: the calculation, and our rules for which values count, were refined after results on those cases had been seen, though nothing was fitted to them. Localised holes have come out over 1 eV too deep, which for Li in MgO is over 150% of the measured depth."}, "values": {"host_band_gap_eV": 1.96, "stable_charges": [1, 0, -1], "further_charges_may_be_stable": true, "transition_levels": [{"charges": "+1/0", "above_valence_band_eV": 0.21, "below_conduction_band_eV": 1.75}, {"charges": "0/-1", "above_valence_band_eV": 0.6, "below_conduction_band_eV": 1.36}], "capture_of_a_carrier": {"charge_before": 0, "captures": "electron", "zero_phonon_line_eV": 1.36, "relaxation_energy_eV": 0.28, "mean_phonon_energy_meV": 16, "huang_rhys_factor": 17.5, "classical_barrier_to_nonradiative_capture_eV": 1.04, "emission_peak_if_radiative_eV": 1.08, "emission_width_at_300_K_eV": 0.29}}}}, "formation_energy_from_the_elements_in_mid_gap": {"about": "The guest comes from its element at 0 K, and any atom that it replaces returns to its own, so no compound limits their chemical potentials. The Fermi level is in the middle of HSE06's gap, and each method has its own lowest charge there. The elements have r²SCAN's structures and magnetic orders in each method, but for weak moments and moves worth under 0.05 eV, and any change that r²SCAN found in a larger supercell is added in each. Unless it's noted otherwise, the r²SCAN and rev-vdW-DF2 values are VASP's, shifted by our DFT code's difference from it on single points in r²SCAN. The HSE06 value comes from the same code and supercells as its levels, with no dispersion forces. The rev-vdW-DF2 value comes from single points in VASP on r²SCAN's structures and spins, at each charge within 0.5 eV of the lowest in r²SCAN. HSE06's and rev-vdW-DF2's formation energies haven't been checked against measurements.", "r²SCAN+rVV10": {"program": "VASP, shifted towards our DFT code", "charge": -1, "energy_eV": 1.56}, "HSE06": {"program": "our DFT code", "charge": -1, "energy_eV": 1.62, "by_charge_with_fermi_level_at_valence_band_top_eV": {"0": 1.99, "−1": 2.41}}, "rev-vdW-DF2": {"program": "VASP, shifted towards our DFT code", "charge": -1, "energy_eV": 1.41}, "agreement": {"on_the_sign": "they agree", "spread_eV": 0.21, "spread_as_percent_of_the_mean_size": 14}}, "explaining_quantities": {"about": "These are for the first supercell, and the charges that came out stable, except those whose energy is only an estimate. Each functional relaxes from the last one's structure, and stops once it's predicted to gain under 8 meV more (16 in r²SCAN, after its first step), so distances may be a few hundredths of an Å off its own minimum, or still the last one's. One k-point can split bonds that should be equal, by as much as 6% for a soft centre in a narrow gap, and so a splitting of that size doesn't show a real distortion. A guest's move off its site may be false too. Orbitals are Kohn–Sham ones at the supercell's one k-point, which misses the band edges, and count from that functional's own valence-band top with no correction for the cell's charge, so they aren't transition levels. The nearest atoms needn't all be bonded.", "host_band_edges_on_r²SCAN+rVV10's_structure_with_the_mean_potentials_aligned": {"r²SCAN+rVV10": {"valence_band_top_eV": 0.0, "conduction_band_bottom_eV": 1.17}, "HSE06": {"valence_band_top_eV": -0.25, "conduction_band_bottom_eV": 1.32}}, "host_static_permittivity_in_r²SCAN_principal_values": [10.4, 10.4, 10.4], "r²SCAN+rVV10": {"moments_and_shares": "within VASP's atomic spheres", "nearest_atoms_of_the_replaced_atom_Å": {"Cd": [2.81, 2.82, 2.83, 2.83]}, "by_charge": {"0": {"nearest_atoms_Å": {"Cd": [2.73, 2.73, 2.81, 2.82]}, "guest_off_its_site_Å": 0.03, "largest_move_of_a_host_atom_Å": 0.16, "percent_of_the_trapped_carrier_on_the_guest": 28}, "-1": {"no_atom_moved_in_this_functional": true, "nearest_atoms_Å": {"Cd": [2.71, 2.71, 2.71, 2.72]}, "guest_off_its_site_Å": 0.02, "largest_move_of_a_host_atom_Å": 0.12, "the_cell's_moment_μB": 0, "highest_filled_orbital": {"eV": 0.21, "percent_on_the_guest": 19}, "lowest_empty_orbital": {"eV": 2.17, "percent_on_the_guest": 1}}}}, "HSE06": {"moments_and_shares": "Hirshfeld's and Voronoi's, in our DFT code", "nearest_atoms_of_the_replaced_atom_Å": {"Cd": [2.81, 2.82, 2.83, 2.83]}, "by_charge": {"0": {"nearest_atoms_Å": {"Cd": [2.75, 2.75, 2.83, 2.86]}, "guest_off_its_site_Å": 0.03, "largest_move_of_a_host_atom_Å": 0.15, "the_cell's_moment_μB": 1, "moment_on_the_guest_μB": 0.41, "highest_filled_orbital": {"eV": -0.04, "percent_on_the_guest": 9}, "lowest_empty_orbital": {"eV": 0.62, "percent_on_the_guest": 35}}, "-1": {"no_atom_moved_in_this_functional": true, "nearest_atoms_Å": {"Cd": [2.71, 2.71, 2.71, 2.72]}, "guest_off_its_site_Å": 0.02, "largest_move_of_a_host_atom_Å": 0.12, "the_cell's_moment_μB": 0, "highest_filled_orbital": {"eV": 0.2, "percent_on_the_guest": 23}, "lowest_empty_orbital": {"eV": 2.62, "percent_on_the_guest": 1}}}}, "DD-RSH-CAM": {"moments_and_shares": "Hirshfeld's and Voronoi's, in our DFT code", "nearest_atoms_of_the_replaced_atom_Å": {"Cd": [2.81, 2.82, 2.83, 2.83]}, "by_charge": {"+1": {"nearest_atoms_Å": {"Cd": [2.82, 2.82, 2.96, 3.03], "Te": [2.84]}, "guest_off_its_site_Å": 0.71, "largest_move_of_a_host_atom_Å": 1.23, "the_cell's_moment_μB": 0, "highest_filled_orbital": {"eV": -0.09, "percent_on_the_guest": 12}, "lowest_empty_orbital": {"eV": 2.26, "percent_on_the_guest": 21}}, "0": {"nearest_atoms_Å": {"Cd": [2.76, 2.76, 2.84, 2.87]}, "guest_off_its_site_Å": 0.04, "largest_move_of_a_host_atom_Å": 0.16, "the_cell's_moment_μB": 1, "moment_on_the_guest_μB": 0.44, "highest_filled_orbital": {"eV": -0.04, "percent_on_the_guest": 9}, "lowest_empty_orbital": {"eV": 0.93, "percent_on_the_guest": 37}}, "-1": {"no_atom_moved_in_this_functional": true, "nearest_atoms_Å": {"Cd": [2.71, 2.71, 2.71, 2.72]}, "guest_off_its_site_Å": 0.02, "largest_move_of_a_host_atom_Å": 0.12, "the_cell's_moment_μB": 0, "highest_filled_orbital": {"percent_on_the_guest": 25}, "lowest_empty_orbital": {"eV": 3.01, "percent_on_the_guest": 1}}}}}, "structure": {"host": {"relaxed_in": "r²SCAN+rVV10", "relaxed_by": "our DFT code", "cell": {"a": 6.517}, "sites": [["Cd", "4a", 0, 0, 0], ["Te", "4c", 0.25, 0.25, 0.25]], "starting_structure": "a measured one from the Crystallography Open Database"}, "defect_in_r²SCAN+rVV10": {"supercell_vectors_Å": [[9.775, 0.0, -9.775], [0.0, 9.775, -9.775], [9.775, 9.775, 0.0]], "the_16_nearest_atoms_from_the_guest_by_charge_Å": {"0": [["Cd", -1.57, -1.57, -1.59], ["Cd", 1.57, -1.56, 1.6], ["Cd", 1.55, 1.75, -1.56], ["Cd", -1.57, 1.73, 1.58], ["Te", -3.2, 0.02, 3.21], ["Te", 3.22, 0.06, -3.22], ["Te", -3.25, -3.25, -0.02], ["Te", 3.26, -3.24, 0.01], ["Te", 0.0, -3.24, -3.26], ["Te", -3.24, -0.02, -3.28], ["Te", 3.28, -0.02, 3.24], ["Te", 0.03, -3.27, 3.26], ["Te", -3.25, 3.28, -0.05], ["Te", 0.04, 3.29, 3.26], ["Te", 3.3, 3.3, 0.0], ["Te", 0.0, 3.3, -3.3]], "-1": [["Cd", 1.56, 1.56, -1.57], ["Cd", -1.56, -1.58, -1.56], ["Cd", 1.56, -1.58, 1.56], ["Cd", -1.58, 1.56, 1.56], ["Te", -0.02, 3.24, 3.24], ["Te", 3.25, -0.04, 3.24], ["Te", 3.25, 3.24, -0.03], ["Te", 0.01, 3.24, -3.26], ["Te", -3.25, -0.04, -3.25], ["Te", -3.26, 3.24, 0.01], ["Te", 3.26, 0.0, -3.26], ["Te", -3.26, -3.27, -0.01], ["Te", -3.27, -0.01, 3.26], ["Te", 3.26, -3.28, 0.01], ["Te", 0.01, -3.28, 3.26], ["Te", -0.01, -3.28, -3.26]]}}}, "notes": {"on all the methods": ["Charges from +1 to −1 were calculated, in a supercell of 54 atoms whose images lie 13.8 Å apart. There, at one mean-value k-point, away from Γ, VASP relaxed 34 defect structures with PBEsol, and then, with r²SCAN+rVV10, the best at each charge that the defect held. A relaxation stops, often at its first step in the second functional, once it is predicted to gain under 4 meV more in the first or 8 meV in the second (16 after its first step), and that gain is counted. One that runs out of steps may have up to 50 meV left. The size correction (after Kumagai and Oba) uses a static permittivity of 10.4. Of the structures in PBEsol, 20 began from random distortions, at charges of +1, 0 and −1. Where PBEsol left other forms near the best there, the lowest few were relaxed in r²SCAN+rVV10 too. Last, three in PBEsol began from the best structure of a nearby charge. That stage found no clearly lower state that is counted.", "Only the nearest neighbours are listed, so longer bonds may be left out.", "Every value leaves out spin–orbit coupling, which in r²SCAN+rVV10 narrows the host's gap by 0.26 eV (22%).", "The host was relaxed with its symmetry kept. On a coarser k-mesh that both codes took, VASP's gap with the supercell's PAW files differs from our DFT code's in HSE06 by −0.092 eV (−5.8%), and in DD-RSH-CAM by −0.060 eV (−3.1%). The conduction-band bottom is set by our DFT code's gap, so depths below it from VASP's cells would change by as much against VASP's own.", "DD-RSH-CAM's share of exact exchange comes from the electronic permittivity in r²SCAN, and wasn't made self-consistent. Fitted to the screening in the random-phase approximation on r²SCAN's bands, its inverse range is 1.14 Å⁻¹.", "The search can still miss a lower structure. In 91 settled defects of a random sample, twelve further random starting structures at each charge that they held lowered the least energy at some Fermi level by over 0.1 eV in 11, in r²SCAN's first supercell. The median of those falls was 0.4 eV (17% of the gap), and the largest 1.9 eV. Counting unstable charges too, 27 of 424 states fell by over 0.1 eV. This record's values include no such further random structures.", "To scale any error here, 0.1 eV is 6.3% of this crystal's gap in HSE06. The tests and other runs of ours that the methods' notes cite mostly used earlier builds of the programs."], "on r²SCAN+rVV10": ["Aligned by the mean electrostatic potential, HSE06's valence-band top lies 0.25 eV below r²SCAN+rVV10's, and its conduction-band bottom 0.15 eV above r²SCAN+rVV10's, whose gap is 1.17 eV with the supercell's settings. Unless it is said below, a deep level stays put while those edges move, so its depth changes by that edge's shift.", "With r²SCAN+rVV10, VASP also relaxed the states that are stable or nearly so in a larger supercell, of 128 atoms whose images lie 18.4 Å apart, and corrected them likewise. That changed their energies by +0.22 eV at +1, +0.11 eV at 0, +0.06 eV at 0 with the hole trapped and −0.02 eV at −1. In that cell they and the perfect crystal were last relaxed with four k-points in place of one, which by itself changed their energies by up to 0.05 eV, except that a state with a trapped or a widely spread carrier kept one, and takes that change from a state without it. The results include those changes, while the structures and the relaxation that follows a capture are the first cell's. Any other charge takes the change of the nearest one that was repeated without a trapped carrier. Counting from the valence-band top, the first cell alone gave (+1/0) unsettled at 0.01 eV; (0/−1) at 0.61 eV.", "At the level (0/−1) the hole is localised on a single Sb (one with 4 Cd neighbours). Its energy is taken from the orbital that it empties, in the distorted cell with that orbital filled, since r²SCAN would spread it out, and moves with the valence-band top from r²SCAN to HSE06. It isn't known whether the defect can turn positive, since no starting structure put a second hole into the first one's distortion.", "At a charge of −1, it has 4 Cd at 2.71 Å, where Te had 4 Cd at 2.82 Å. At a charge of 0 the defect has the localised hole. 28% of its orbital is on one Sb, with 22% in all on two Te and 14% in all on two Cd, up to 4.6 Å away. The Sb's 4 bonds to Cd, of 2.71 Å, lengthen by between 0.02 and 0.10 Å.", "At a charge of +1 it or the atoms near it can rearrange, but the best such structure that was found misses being stable by 0.15 eV where it comes nearest: it has 4 Cd at 2.80 to 3.02 Å and 1 Te at 2.93 Å, where Te had 4 Cd at 2.82 Å, and lies 0.7 Å off the site, and one Te atom has moved 1.2 Å towards the defect's site.", "The following capture's numbers are only for information, and aren't settled, since the carrier is loosely trapped, and in an earlier test in GaN such a one's emission came out 0.8 eV too low, or 23% of its gap. At a charge of 0 the defect can capture an electron from the conduction-band bottom, which frees 1.04 eV. The atoms then move, by 3.4 amu^½ Å in mass-weighted distance, and give 0.18 eV to phonons, so the emission peaks at 0.86 eV. Of that relaxation, 0.07 eV is the correction for the cell's size, mostly for the ions' polarisation beyond it. The motion and its forces are only those within the cell. By the forces that set off that motion, the phonons' mean energy is 16 meV, and so the Huang–Rhys factor is 11. That makes the band 0.13 eV wide at half its height in the cold, and 0.23 eV at 300 K. The two states' parabolas cross 1.0 eV up, which is the classical barrier to capture without light. Any error in HSE06's gap passes into these energies.", "With the Fermi level less than 0.09 eV below the conduction-band bottom its energy is below zero, so it would form until it had pushed the Fermi level back.", "In GaN, two holes that spread as far over their neighbours as this one still came out about 0.2 eV too deep, or 6% of its gap, in the larger supercell.", "The chemical potentials rest on energies at 0 K in r²SCAN+rVV10, by our DFT code, of the elements, the host and any competing phases, each relaxed within its symmetry and searched for lower magnetic states in small cells. Those phases were picked from lists of known and predicted crystals by earlier calculations and learned potentials' estimates, so one may have been missed. Unmeasured cells that seem to be only the host with a little of the guest weren't counted.", "The formation energy depends only on the difference between the two chemical potentials, and other pairs may give the same."], "on HSE06": ["Our DFT code then relaxed the perfect cell and five of the defect's structures in HSE06, on the same lattice but without dispersion forces. The perfect cell's atoms hardly moved. The valence-band top is the perfect cell's highest level, moved by HSE06's step from its k-point to the true top, and the gap of 1.6 eV is HSE06's by our DFT code.", "At each structure's end our DFT code searched for a lower electronic state, with the net spin free. The atoms were held in that search, so it can miss a state that is lower only once they have moved. For the states that count it found none more than 0.03 eV lower.", "With r²SCAN+rVV10, VASP also relaxed the states that are stable or nearly so in a larger supercell, of 128 atoms whose images lie 18.4 Å apart, and corrected them likewise. That changed their energies by +0.22 eV at +1, +0.06 eV at 0 and −0.02 eV at −1. In that cell they and the perfect crystal were last relaxed with four k-points in place of one, which by itself changed their energies by up to 0.05 eV, except that a state with a trapped or a widely spread carrier kept one, and takes that change from a state without it. HSE06 wasn't run in that cell, and its energies at those charges are given the same changes. Any other charge takes the change of the nearest one that was repeated without a trapped carrier. Where its own hole is spread and not trapped, that state takes the change of the one without it.", "As the Fermi level rises through the gap, the defect's charge goes from 0 to −1. (0/−1) lies 0.42 eV above the valence-band top and 1.16 eV below the conduction-band bottom. No positive state was found to be stable in the gap (but no starting structure put a second hole into the first one's distortion).", "Counting from the valence-band top, the study from r²SCAN+rVV10's energies, in the same gap, has (0/−1) at 0.53 eV. That study's energy at a charge of 0 isn't plain r²SCAN's, whose self-interaction tends to spread a carrier. The trapped hole's energy is taken from its orbital, as calculated in the same structure without that carrier.", "At a charge of −1, it has 4 Cd at 2.71 Å, where Te had 4 Cd at 2.82 Å. At a charge of 0, with one unpaired electron and 41% of the atoms' spin on one Sb, it has 4 Cd at 2.75 to 2.86 Å, where Te had 4 Cd at 2.82 Å.", "At a charge of +1 it can rearrange, but the best such structure that was found misses being stable by 0.00 eV where it comes nearest: it has 4 Cd at 2.81 to 3.02 Å and 1 Te at 2.86 Å, where Te had 4 Cd at 2.82 Å, and lies 0.7 Å off the site, and one Te atom has moved 1.2 Å towards the defect's site.", "The defect's own relaxation in HSE06 gained 0.01 eV at +1, 0.01 eV at 0 and 0.00 eV at −1. With self-interaction taken out, the study in r²SCAN traps a hole 0.53 eV from the valence-band top, at a charge of 0. Methods can differ by half an eV or more on such a carrier, even on one structure.", "At a charge of 0 the defect can capture an electron from the conduction-band bottom, which frees 1.16 eV. The atoms then move, by 3.8 amu^½ Å in mass-weighted distance, and give 0.26 eV to phonons, so the emission peaks at 0.90 eV. Of that relaxation, 0.07 eV is the correction for the cell's size, mostly for the ions' polarisation beyond it. The motion and its forces are only those within the cell. By the forces that set off that motion, the phonons' mean energy is 16 meV, and so the Huang–Rhys factor is 16. That makes the band 0.15 eV wide at half its height in the cold, and 0.28 eV at 300 K. The two states' parabolas cross 0.79 eV up, which is the classical barrier to capture without light. Any error in HSE06's gap passes into these energies. Stiff modes rule the phonons' mean energy, so the Huang–Rhys factor is a lower bound. This hybrid's light, as it's calculated here, wasn't checked against measurement. This capture's relaxation rests on one k-point in the first supercell, and has no usable check on more. "], "on DD-RSH-CAM": ["Our DFT code then relaxed the perfect cell and five of the defect's structures in DD-RSH-CAM, on the same lattice but without dispersion forces. The perfect cell's atoms hardly moved. The valence-band top is the perfect cell's highest level, moved by DD-RSH-CAM's step from its k-point to the true top, and the gap of 2.0 eV is DD-RSH-CAM's by our DFT code. DD-RSH-CAM's share of exact exchange falls from 100% at short range to 13% at long range, which is the inverse of the crystal's electronic permittivity, and is half way between at 0.4 Å.", "At each structure's end our DFT code searched for a lower electronic state, with the net spin free. The atoms were held in that search, so it can miss a state that is lower only once they have moved. For the states that count it found none more than 0.03 eV lower.", "With r²SCAN+rVV10, VASP also relaxed the states that are stable or nearly so in a larger supercell, of 128 atoms whose images lie 18.4 Å apart, and corrected them likewise. That changed their energies by +0.22 eV at +1, +0.06 eV at 0 and −0.02 eV at −1. In that cell they and the perfect crystal were last relaxed with four k-points in place of one, which by itself changed their energies by up to 0.05 eV, except that a state with a trapped or a widely spread carrier kept one, and takes that change from a state without it. DD-RSH-CAM wasn't run in that cell, and its energies at those charges are given the same changes. Any other charge takes the change of the nearest one that was repeated without a trapped carrier. Where its own hole is spread and not trapped, that state takes the change of the one without it.", "As the Fermi level rises through the gap, the defect's charge goes from +1 to 0, then −1. (+1/0) lies 0.21 eV above the valence-band top and 1.75 eV below the conduction-band bottom. (0/−1) lies 0.60 eV above the valence-band top and 1.36 eV below the conduction-band bottom.", "Counting from the valence-band top, the study from r²SCAN+rVV10's energies, in HSE06's gap of 1.6 eV, has (0/−1) at 0.53 eV. That puts (0/−1) 1.04 eV below HSE06's conduction-band bottom. That study's energy at a charge of 0 isn't plain r²SCAN's, whose self-interaction tends to spread a carrier. The trapped hole's energy is taken from its orbital, as calculated in the same structure without that carrier.", "At a charge of −1, it has 4 Cd at 2.71 Å, where Te had 4 Cd at 2.82 Å. At a charge of 0, with one unpaired electron and 44% of the atoms' spin on one Sb, it has 4 Cd at 2.76 to 2.87 Å, where Te had 4 Cd at 2.82 Å. At a charge of +1, it has 4 Cd at 2.82 to 3.03 Å and 1 Te at 2.84 Å, where Te had 4 Cd at 2.82 Å, and lies 0.7 Å off the site, and one Te atom has moved 1.2 Å towards the defect's site.", "The defect's own relaxation in DD-RSH-CAM gained 0.02 eV at +1, 0.02 eV at 0 and 0.00 eV at −1. With self-interaction taken out, the study in r²SCAN traps a hole 0.53 eV from the valence-band top, at a charge of 0. Methods can differ by half an eV or more on such a carrier, even on one structure.", "At a charge of 0 the defect can capture an electron from the conduction-band bottom, which frees 1.36 eV. The atoms then move, by 4.0 amu^½ Å in mass-weighted distance, and give 0.28 eV to phonons, so the emission peaks at 1.08 eV. Of that relaxation, 0.07 eV is the correction for the cell's size, mostly for the ions' polarisation beyond it. The motion and its forces are only those within the cell. By the forces that set off that motion, the phonons' mean energy is 16 meV, and so the Huang–Rhys factor is 18. That makes the band 0.16 eV wide at half its height in the cold, and 0.29 eV at 300 K. The two states' parabolas cross 1.0 eV up, which is the classical barrier to capture without light. Any error in DD-RSH-CAM's gap passes into these energies. Stiff modes rule the phonons' mean energy, so the Huang–Rhys factor is a lower bound. This hybrid's light, as it's calculated here, wasn't checked against measurement. This capture's relaxation rests on one k-point in the first supercell, and has no usable check on more. ", "No starting structure put a second hole into the first one's distortion, so a state with two may lie lower than any here, which would deepen its level or add one."]}, "run_times": ["HSE06 single point, with a search for lower states, in our DFT code, 2 runs (54 atoms): 111 to 442 s each on 8 vCPUs (AMD EPYC).", "HSE06 relaxation, with a search for lower states, in our DFT code, 6 runs (54 atoms): 151 to 3,656 s each on 8 vCPUs (AMD EPYC, Intel Xeon).", "HSE06 band edges of the host in our DFT code (2 atoms): 4 s on 16 vCPUs (AMD EPYC).", "DD-RSH-CAM single point, with a search for lower states, in our DFT code, 2 runs (54 atoms): 159 to 529 s each on 8 vCPUs (AMD EPYC).", "DD-RSH-CAM relaxation, with a search for lower states, in our DFT code, 6 runs (54 atoms): 184 to 1,726 s each on 8 vCPUs (AMD EPYC, Intel Xeon).", "DD-RSH-CAM band edges of the host in our DFT code (2 atoms): 7 s on 16 vCPUs (AMD EPYC).", "HSE06 single point of a reference in our DFT code, 2 runs (2 to 3 atoms): 18 to 22 s each on 8 vCPUs (AMD EPYC).", "r²SCAN+rVV10 single point, with a search for lower states, in our DFT code, 3 runs (54 atoms): 53 to 55 s each on 8 vCPUs (AMD EPYC).", "r²SCAN+rVV10 single point of a reference in our DFT code, 2 runs (2 to 3 atoms): 12 to 18 s each on 8 vCPUs (AMD EPYC, Intel Xeon)."]}